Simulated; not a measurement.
{"formula": "ZnPtAsO6", "space_group": "P-31c", "property": "Bader charges", "method": {"name": "r²SCAN, with Bader's analysis of the density", "program": "our DFT code", "known_error": "In our tests on over 100 crystals, our DFT code's and VASP's mean charges of an element differed by 0.01 e in the median, and by about 0.3 e at most, in perchlorates, where our DFT code's match a calculation with all the electrons."}, "notes": ["A Bader charge is not an oxidation state: in a salt it's usually smaller, and in an alloy it also counts how the atoms share the space.", "Our own script averages the atoms' charges, and gives any maximum of the density on a bond between two like atoms of a non-metal or metalloid to those atoms.", "Electrons between the atoms, as in an electride, count as an atom's unless the density has a maximum there.", "The values leave out spin–orbit coupling.", "The remaining notes are on the crystal's structure and ground state.", "Without a U, r²SCAN can turn an insulating oxide or halide with moments into a metal.", "r²SCAN can give a metal moments that are too large, or that the real one lacks, and can choose the wrong order."], "caution": "The crystal's structure or ground state is in some doubt; see the notes after the results.", "values": {"mean_charges_e": {"Zn": 1.47, "Pt": 1.8, "As": 2.83, "O": -1.02}, "mean_basin_volumes_Å3": {"Zn": 9.0, "Pt": 11.8, "As": 5.9, "O": 11.2}}, "structure": {"cell": {"a": 4.986, "c": 8.746}, "sites": [["Zn", "2b", 0, 0, 0], ["Pt", "2c", "1/3", "2/3", 0.25], ["As", "2d", "2/3", "1/3", 0.25], ["O", "12i", 0.0201, 0.3638, 0.634]], "relaxed_in": "r²SCAN", "starting_structure": "a calculated one from the Alexandria database"}, "ground_state": {"method": "r²SCAN", "program": "our DFT code", "energy_above_hull_meV_per_atom": 66, "magnetic_order": "ferromagnetic"}, "notes_on_the_results": {"notes": ["The remaining notes are on the crystal's structure and ground state.", "The Pt ions lie on a symmetry axis and, by a rough count from the net moment, may have their d level partly filled. Uniform strains that split it led to no clearly lower state, but no run started from a Jahn–Teller distortion that alternates from ion to ion. So r²SCAN could have missed a gap that needs such a distortion, or an order of the orbitals or charges.", "Spin–orbit coupling takes the ground state's density of states at the Fermi level from 0.36 to 0.49 per eV per atom."]}, "run_times": {"this_property": ["Our DFT code, r²SCAN single point with Bader charges (18 atoms, 600 k-points, spin-polarised): 33 s on 16 vCPUs (AMD EPYC)."]}}